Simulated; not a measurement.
{"title": "Electromigration barriers: the Sc adatom on Al2Sc(111)", "crystal": {"formula": "Al2Sc", "structure": "C15", "space group": "Fd-3m (227)", "r²SCAN conventional cell's edges in Å, and its angles": [7.557, 7.557, 7.557, 90.0, 90.0, 90.0]}, "face": "An ideal cut, bare and relaxed, with no search for a reconstruction or segregation. It has Al outermost. Of this plane's 4 ideal cuts it's the lowest in r²SCAN, at the exact composition. Of the 5 densest lattice planes that were compared, this has the lowest r²SCAN surface energy, as the mean of a cut's two sides. Those cuts are all between whole layers. A face with only part of its top layer wasn't among them, and can be lower.", "method": "Plane-wave PAW DFT, in a periodic slab of 60 atoms, 8.7 Å thick, with its lowest layers held, about 15 Å of vacuum and a dipole correction, at the perfect crystal's lattice at 0 K, with no spin–orbit coupling or zero-point energy. The learned potential PET-MAD proposed the starting structures, and gives none of the values. Structures and vibrations are r²SCAN's, without spin, with 0.25 eV of Gaussian smearing and k-points about 0.20 Å⁻¹ apart. Energies are single points on an interpolated mesh that is twice as fine, extrapolated from 0.15 eV of smearing to none, each with a search for lower electronic and magnetic states at 0.34 Å⁻¹. PBEsol and RPBE take those structures, scaled to their own volumes of the crystal. The smooth cutoff's middle is 360 eV in r²SCAN and 360 eV in the others. The vibrations of the saddle of hop 1 were run separately, in 2 minutes on an H100, and aren't among its listed runs.", "lab_check": "This method missed its lab check. The main method differed from 11 measured barriers of a metal's own adatom, on faces of Al, Cu, Ir, Rh and W, by 22% on average (9 too high), and gave no value for 1 more. Our limit for passing is 20%. Vacancies, formation energies and compounds' faces are unchecked.", "our_tests": "In r²SCAN, on pure metals, larger slabs moved 47 defects' easiest barriers on average by 5% of their mean size (0.29 eV at most, and 8 by over 10%), their formation energies by 10% (0.22 eV, and 22), and 39 activation energies by 4% (0.28 eV, and 7). Denser k-points moved barriers and activation energies by under 1% on average, and δD's prefactor by up to twofold. Compounds' faces weren't tested so. A search can miss a lower form or route. ", "about": "As this defect travels it carries 1 Sc atom with it. A migration barrier is the highest saddle of the lowest route found on which the defect advances without end, over the lowest form that has the same atoms, which needn't lie on that route. How much it carries depends on its number too, so the activation energy adds its formation energy, with atoms taken from or given to the bulk. That is an effective energy at 300 °C, with the chemical potentials that the bulk's single defects set at the exact composition. δD is its number per area in equilibrium, with its vibrations' entropy, times its diffusion coefficient and an atom's volume, on a terrace with no steps or thermal expansion. Neither δD nor the activation energy is given where it forms for under 0.15 eV in this slab, since a face with so cheap a defect wouldn't stay as it was cut. Rates are from classical harmonic transition-state theory, with the forms in equilibrium with each other, and are poor for barriers under about 0.15 eV. All methods use r²SCAN's vibrations of all the free atoms, in which any mode under 1.0 THz counts as that, but for a saddle's unstable one. Diffusion is that of a walk on the listed hops. A hop with no prefactor of its own takes that of r²SCAN's limiting one, and a form with no vibrations of its own takes the entropy of r²SCAN's lowest. The walk's count of parallel paths can be threefold off. The temperatures stand for a working chip, an accelerated test and the hottest step in making its wiring, at zero pressure. The current's force isn't calculated here. Lengths are in Å, volumes in Å³, charges in e and moments in μB. Bader charges are rough, and are left out where the program found their basins unstable.", "search": {"about": "The potential tried the extra atom's hops, alone and in exchange with a neighbour. The defect could have at most two further misplaced atoms or empty sites, within about 5 Å, and no deeper than 1.6 Å. It sought no saddle over 7 eV. r²SCAN screened the likely hops by single points, and refined the lowest routes by climbing-image elastic bands.", "on the potential": {"forms": 6, "elastic bands": 20}, "in r²SCAN": {"single points": 7, "relaxations": 2, "elastic bands": 2}}, "effective formation energy of its lowest form, eV": {"RPBE": 0.4}, "supercell": [[-5.3436, 9.2554, 0.0], [-10.6872, 0.0, 0.0], [0.0, 0.0, 24.0]], "top layers of the clean face, in r²SCAN": {"Sc": {"mean Bader charge": 1.41}}, "forms, with energies over each method's lowest": [{"form": 1, "energy, eV": {"r²SCAN": 0.0, "PBEsol": 0.0, "RPBE": 0.0}, "in r²SCAN": {"parts": [{"part": "Sc adatom", "height over the top": 1.32, "straight beneath": "Sc, 3.0 down", "neighbours": {"Al": "6 at 2.95", "Sc": "1 at 2.98"}, "moment": 0.54}], "structure": {"elements, in order": "Al16Sc8Al28Sc9", "positions": [[-4.0077, 5.399, 6.5], [-5.3436, 7.7128, 6.5], [-6.6795, 5.399, 6.5], [-8.0154, 4.6277, 8.6815], [-1.3359, 0.7713, 6.5], [-2.6718, 3.0851, 6.5], [-4.0077, 0.7713, 6.5], [-5.3436, 0.0, 8.6815], [-9.3513, 5.399, 6.5], [-10.6872, 7.7128, 6.5], [-12.0231, 5.399, 6.5], [-2.6718, 4.6277, 8.6815], [-6.6795, 0.7713, 6.5], [-8.0154, 3.0851, 6.5], [-9.3513, 0.7713, 6.5], [0.0, 0.0, 8.6815], [-13.359, 7.7128, 8.1361], [-5.3436, 6.1702, 9.2269], [-10.6872, 3.0851, 8.1361], [-2.6718, 1.5426, 9.2269], [-8.0154, 7.7128, 8.1361], [-10.6872, 6.1702, 9.2269], [-5.3436, 3.0851, 8.1361], [-8.0154, 1.5426, 9.2269], [-14.6971, 8.4886, 10.8769], [-13.3562, 6.1659, 10.877], [-12.0266, 8.482, 10.8599], [-13.3549, 7.7151, 13.0636], [-6.6462, 6.9223, 15.179], [-5.3437, 4.6662, 15.179], [-4.0411, 6.9222, 15.179], [-12.0218, 3.8556, 10.864], [-10.6872, 1.544, 10.864], [-9.3526, 3.8556, 10.8639], [-10.6872, 3.0852, 13.0369], [-3.9894, 2.2982, 15.2447], [-2.6761, 0.0236, 15.2445], [-1.349, 2.3063, 15.1781], [-9.3477, 8.4821, 10.8599], [-8.0182, 6.1659, 10.877], [-6.6772, 8.4885, 10.877], [-8.0196, 7.7152, 13.0636], [-12.0005, 6.9332, 15.2445], [-10.6871, 4.6429, 15.1778], [-9.374, 6.9333, 15.2446], [-6.6846, 3.856, 10.877], [-5.3436, 1.5465, 10.8599], [-4.0026, 3.856, 10.877], [-5.3436, 3.0801, 13.0636], [-9.3381, 2.3063, 15.1779], [-8.0112, 0.0236, 15.2445], [-6.6979, 2.2982, 15.2448], [-5.3436, 6.1702, 12.4197], [-8.0151, 4.6277, 13.7464], [-2.666, 1.5458, 12.4543], [-5.3437, -0.0002, 13.5315], [-10.6872, 6.1634, 12.4541], [-2.6719, 4.6276, 13.7464], [-8.0212, 1.5459, 12.4542], [-0.0001, 0.0, 13.7464], [5.3435, -0.0001, 16.5157]]}}}, {"form": 2, "energy, eV": {"r²SCAN": 1.9, "PBEsol": 1.91, "RPBE": 1.72}, "in r²SCAN": {"parts": [{"part": "Sc adatom", "height over the top": 2.16, "straight beneath": "Al, 4.3 down", "neighbours": {"Al": "3 at 2.73"}, "moment": -0.98}]}}], "hops, with energies likewise": [{"hop": 1, "from form": 2, "to form": 1, "moves": ["Sc goes 3.2 Å"], "saddle, eV": {"r²SCAN": 1.91, "PBEsol": 1.91, "RPBE": 1.74}, "r²SCAN Vineyard prefactor from form 1, THz": 9.3}, {"hop": 2, "from form": 1, "to form": 1, "moves": ["Sc goes 5.34 Å"], "saddle, eV": {"r²SCAN": 1.89, "PBEsol": 1.89, "RPBE": 1.76}, "r²SCAN Vineyard prefactor from form 1, THz": 35.0}], "directions": {"in any direction": {"the hops in one period of r²SCAN's route, each in some orientation and sense": [2], "limiting hop": {"r²SCAN": 2, "PBEsol": 2, "RPBE": 1}, "migration barrier, eV": {"r²SCAN": 1.89, "PBEsol": 1.89, "RPBE": 1.74, "spread": "0.16 eV, or 9% of their mean size"}, "activation energy, with its formation, eV": {"r²SCAN": 2.31, "PBEsol": 2.26, "RPBE": 2.13, "spread": "0.17 eV, or 8% of their mean size"}, "rates": {"r²SCAN unstable mode, i THz": 1.3, "r²SCAN Vineyard prefactor from form 1, in the fixed cell, THz": 35.0, "prefactor in a method with another limiting hop or lowest form, from r²SCAN's vibrations of those, as used, THz": {"RPBE": 9.3}, "log10 of the passages over one such saddle each way, per second, over the number of defects in the lowest form": {"100 °C": {"r²SCAN": -12.0, "PBEsol": -12.0, "RPBE": -10.5, "spread": 1.5}, "300 °C": {"r²SCAN": -3.1, "PBEsol": -3.1, "RPBE": -2.3, "spread": 0.8}, "400 °C": {"r²SCAN": -0.6, "PBEsol": -0.6, "RPBE": 0.0, "spread": 0.6}}}, "log10 of the defect's own diffusion coefficient at 300 °C, in cm²/s": {"r²SCAN": -17.4, "PBEsol": -17.5, "RPBE": -16.3}, "log10 of δD, in cm³/s": {"100 °C": {"r²SCAN": -40.0, "PBEsol": -39.5, "RPBE": -38.0, "spread": 2.0}, "300 °C": {"r²SCAN": -29.2, "PBEsol": -28.8, "RPBE": -27.8, "spread": 1.4}, "400 °C": {"r²SCAN": -26.1, "PBEsol": -25.8, "RPBE": -25.0, "spread": 1.1}}, "limiting saddle, in r²SCAN": {"moving atoms": [{"element": "Sc", "off the straight line": 0.64, "neighbours": {"Al": "1 at 2.52, 2 at 2.99, 2 at 3.39"}, "moment": -0.96}], "structure": {"elements, in order": "Al16Sc8Al28Sc9", "positions": [[-4.0077, 5.399, 6.5], [-5.3436, 7.7128, 6.5], [-6.6795, 5.399, 6.5], [-8.0154, 4.6277, 8.6815], [-1.3359, 0.7713, 6.5], [-2.6718, 3.0851, 6.5], [-4.0077, 0.7713, 6.5], [-5.3436, 0.0, 8.6815], [-9.3513, 5.399, 6.5], [-10.6872, 7.7128, 6.5], [-12.0231, 5.399, 6.5], [-2.6718, 4.6277, 8.6815], [-6.6795, 0.7713, 6.5], [-8.0154, 3.0851, 6.5], [-9.3513, 0.7713, 6.5], [0.0, 0.0, 8.6815], [-13.359, 7.7128, 8.1361], [-5.3436, 6.1702, 9.2269], [-10.6872, 3.0851, 8.1361], [-2.6718, 1.5426, 9.2269], [-8.0154, 7.7128, 8.1361], [-10.6872, 6.1702, 9.2269], [-5.3436, 3.0851, 8.1361], [-8.0154, 1.5426, 9.2269], [-14.6987, 8.4843, 10.8866], [-13.3753, 6.1664, 10.8696], [-12.0326, 8.483, 10.871], [-13.3489, 7.6938, 13.0862], [-6.7384, 6.9001, 15.3107], [-5.3596, 4.6441, 15.2035], [-4.0579, 6.9334, 15.1962], [-12.0346, 3.8441, 10.8696], [-10.6889, 1.5391, 10.8867], [-9.357, 3.8486, 10.871], [-10.6987, 3.1034, 13.0862], [-4.0015, 2.2918, 15.2034], [-2.7371, -0.0302, 15.3106], [-1.368, 2.2745, 15.1962], [-9.3553, 8.4819, 10.8664], [-8.0192, 6.1678, 10.8664], [-6.6717, 8.4885, 10.8307], [-7.8596, 7.8027, 13.0133], [-12.0019, 6.9336, 15.3286], [-10.6835, 4.65, 15.3287], [-9.4968, 6.8574, 14.6248], [-6.687, 3.855, 10.8779], [-5.3485, 1.5368, 10.8778], [-4.0152, 3.852, 10.8701], [-5.3532, 3.0796, 13.0624], [-9.3431, 2.297, 15.2183], [-8.0259, 0.0155, 15.2183], [-6.7121, 2.295, 15.2004], [-5.3445, 6.1619, 12.4764], [-8.0186, 4.5983, 13.6995], [-2.6795, 1.5459, 12.4764], [-5.3706, 0.0118, 13.6996], [-10.761, 6.1276, 12.3487], [-2.6766, 4.6249, 13.767], [-8.0252, 1.5369, 12.4638], [0.0106, 0.0061, 13.744], [6.9087, -2.1812, 17.1025]]}}}}, "for reference, copper's adatom on (111), calculated alike": {"migration barrier, eV": {"r²SCAN": 0.05, "PBEsol": 0.05, "RPBE": 0.05}, "activation energy, with its formation, eV": {"r²SCAN": 0.94, "PBEsol": 0.99, "RPBE": 0.75}}, "doubts": ["Some of these results are doubtful; see the notes after them."], "notes_on_the_results": {"doubts": ["The search found other magnetic states, lower by up to 0.10 eV in r²SCAN. Their energies are used, but their structures weren't relaxed again. r²SCAN tends to overstate metals' magnetism."]}, "run_times": ["r²SCAN relaxation of the crystal, and its stresses in each functional, in the DFT code (6 atoms): 34 s on 16 vCPUs (AMD EPYC).", "r²SCAN relaxation of the clean face in the DFT code (15 atoms): 8 s on 16 vCPUs (AMD EPYC).", "r²SCAN relaxation (60 atoms): 14 s on 16 vCPUs (AMD EPYC).", "r²SCAN single point, with a search for lower electronic states, in the DFT code (60 atoms): 50 s on one H100.", "PBEsol single point, with a search for lower electronic states, in the DFT code, 5 runs (60 to 61 atoms): 54 to 137 s each on 16 vCPUs (AMD EPYC, Intel Xeon, Intel Xeon 6975P-C).", "RPBE single point, with a search for lower electronic states, in the DFT code, 5 runs (60 to 61 atoms): 100 to 292 s each on 16 vCPUs (AMD EPYC 9755, Intel Xeon, Intel Xeon 6975P-C).", "r²SCAN vibrations in the DFT code (60 atoms): 339 s on 16 vCPUs (Intel Xeon).", "search for forms and paths on a learned potential (61 atoms): 148 s on 16 vCPUs (Intel Xeon).", "r²SCAN single points on proposed structures in the DFT code, 2 runs (61 atoms): 48 to 147 s each on 16 vCPUs (Intel Xeon).", "r²SCAN relaxation, 2 runs (61 atoms): 11 to 14 s each on one H100.", "r²SCAN climbing-image elastic band in the DFT code (61 atoms): 24 s on one H100.", "r²SCAN climbing-image elastic band in the DFT code (61 atoms): 359 s on 16 vCPUs (Intel Xeon 6975P-C).", "r²SCAN single point, with a search for lower electronic states, in the DFT code, 4 runs (61 atoms): 331 to 665 s each on 16 vCPUs (AMD EPYC, Intel Xeon 6975P-C, Intel Xeon Platinum 8488C).", "r²SCAN vibrations in the DFT code (61 atoms): 34 s on one H100.", "r²SCAN vibrations, for some of the atoms, in the DFT code, 2 runs (61 atoms): 1,424 to 1,939 s each on 16 vCPUs (Intel Xeon, Intel Xeon 6975P-C)."]}